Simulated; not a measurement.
{"material": "amorphous SiO₂/largely crystalline HfO₂ with an oxide layer of 75% Be and 25% Mg", "family": "dipole layers between amorphous silica and largely crystalline hafnia", "design": {"dopant": "Be", "codopant": "Mg", "share": 25}, "added_cations_1e14_per_cm2": {"Be": 5.44, "Mg": 1.81}, "method": "Learned potentials made this structure. NEP89 quenched the two films, and PET-MAD relaxed them, and then, with every mass set to 25 u, melted the middle of the stack at 5000 K, held it at 3200 K for 4.5 ps, cooled it to 1400 K in 9 ps and then to 100 K, and relaxed it. r²SCAN at 500 eV (PAW, Γ point, dipole correction) then relaxed it for up to 12 steps, towards 0.12 eV/Å. Atoms tagged 0 stayed where the potentials put them, and those tagged 2 moved as one body. The undoped stacks' and crystalline oxides' values were calculated beforehand in the DFT code, with the same PAW files. A threshold shift is the vacuum step of a blank, which is the same stack with a layer of HfO₂, less this stack's.", "check_against_measurements": "This method missed its check: for six elements, differences between mean shifts were 0.32 V off, where 0.25 was allowed and predicting no change gives 0.44. That supports a large change's direction, and not its size. The other quantities are unchecked. No measured shift was compared for Be.", "limits": "There is no silicon channel, gate metal or fixed charge, and the layer was put at the interface by hand. The potentials have no explicit long-range electrostatics. PET-MAD's energies favour large dipoles more than r²SCAN's do, so it probably exaggerates differences between layers. The slab's free faces can set its gap. The melt's height is fixed by an assumed volume for each oxide, which the added thickness mostly repeats.", "note": "This is one small glass. Its step scatters from glass to glass by 0.6 to 1.2 V, depending on the layer, so only the mean of many is a prediction. A state's shares are as the DFT code divides it among the atoms, and another division would give other shares.", "zero_of_the_shifts": "The blank only adds HfO₂ to HfO₂, which should shift nothing, yet its vacuum step lies 0.26 ± 0.05 V from that of the stack with no layer, for an unknown cause. So the zero of these shifts is unsure by about that much, and those from the blank were mostly more negative than the measured ones.", "threshold_shift_of_all_cells_V": {"mean": 0.016, "standard_error": 0.08, "cells": 127, "mean_from_the_stack_with_no_layer": 0.277}, "r2SCAN": {"vacuum_step_hafnia_less_silica_eV": -1.509, "slab_gap_eV": 4.289, "highest_filled_state_shares": {"O": 0.94, "Si": 0.03, "Hf": 0.02, "Mg": 0.01, "Be": 0.0}, "lowest_empty_state_shares": {"O": 0.4, "Si": 0.0, "Hf": 0.59, "Mg": 0.0, "Be": 0.0}, "threshold_shift_V": 0.419, "largest_force_left_eV_per_angstrom": 0.104, "dopants": {"Be": {"effective_coordination_number": 3.25, "oxygen_bond_angstrom": 1.574, "share_of_its_oxygens_on_Si": 0.29, "share_of_its_oxygens_on_Hf": 0.82}, "Mg": {"effective_coordination_number": 4.35, "oxygen_bond_angstrom": 2.032, "share_of_its_oxygens_on_Si": 0.5, "share_of_its_oxygens_on_Hf": 0.62}}, "Si_O_Si_bridges": 43, "oxygens_on_one_Si": 10, "O_O_bonds": 0}, "structure_from_the_learned_potentials": {"cell_angstrom": [10.5, 10.5, 28.0], "elements": "O O O Si O O Si Si O O O O O O Si O O Si Si O O O Si O O Si Si Si Si O O O Si Si O O O O O O O O O Si O Si O O O O O O Si Si Si O Si O Si O Si O O Si O Si Si O O O O O O O Hf Hf O O O Hf O O O Hf O Hf Hf O O O O Hf O Hf O O Hf O Hf O Hf O O Hf O Hf O O O O O O Hf O O O O Hf Hf Hf O O O O O Hf O Hf O O O Hf Hf Hf O O Hf O Hf O O O O O Mg O O O Be O Be Mg Be O O Be O O Be Be", "tags": "0101010001001100011110011111000000101000011100110011001110000000111100112121111221111222211111112111122221221222211122112221111212112112212211211111111111111111", "positions_angstrom": [[1.491, 1.993, 8.94], [3.667, 2.714, 10.66], [9.067, 2.102, 5.434], [5.788, 9.616, 11.117], [9.126, 8.83, 7.592], [2.195, 7.427, 14.395], [10.117, 4.784, 8.316], [3.852, 3.66, 6.603], [1.049, 8.034, 7.658], [4.999, 8.458, 10.333], [8.272, 7.332, 5.591], [5.706, 0.946, 8.161], [7.538, 2.282, 9.653], [0.178, 10.303, 8.696], [5.2, 6.271, 7.218], [8.322, 10.027, 5.396], [3.523, 3.583, 8.163], [0.538, 0.955, 9.758], [3.718, 3.439, 12.158], [8.242, 3.481, 11.873], [9.164, 9.88, 11.81], [2.605, 4.09, 5.691], [10.39, 8.672, 8.594], [1.083, 10.496, 11.0], [1.352, 5.999, 12.163], [8.785, 3.061, 10.446], [8.055, 9.895, 13.0], [0.982, 7.034, 13.316], [1.323, 4.971, 6.065], [8.034, 4.657, 5.788], [4.728, 7.453, 6.212], [4.507, 6.543, 8.665], [7.152, 0.854, 8.912], [3.943, 8.838, 6.508], [2.724, 7.17, 10.287], [4.949, 4.838, 6.513], [1.937, 4.512, 10.05], [9.481, 3.463, 7.612], [6.614, 1.457, 5.715], [8.233, 0.871, 7.693], [0.058, 4.29, 5.326], [6.852, 10.275, 10.072], [3.475, 9.857, 16.132], [3.887, 7.848, 9.34], [1.112, 4.947, 7.693], [1.286, 8.006, 6.046], [9.919, 1.871, 10.45], [4.962, 3.269, 13.244], [4.82, 10.1, 6.081], [6.773, 6.34, 7.479], [7.961, 6.732, 15.179], [10.343, 8.2, 10.14], [9.26, 3.594, 5.994], [5.319, 1.043, 6.571], [2.636, 3.141, 9.44], [5.457, 2.462, 16.081], [3.954, 10.238, 13.302], [9.29, 6.03, 7.676], [9.034, 8.709, 5.967], [0.013, 8.662, 5.318], [8.076, 6.075, 6.595], [2.578, 8.879, 5.657], [1.52, 6.485, 5.568], [8.101, 0.973, 6.07], [6.729, 9.181, 12.361], [2.453, 5.714, 11.009], [0.084, 9.265, 11.399], [0.697, 8.492, 12.67], [3.565, 8.89, 8.086], [4.25, 2.17, 6.175], [4.38, 8.774, 13.944], [8.0, 7.217, 17.807], [6.96, 5.385, 21.976], [5.206, 3.492, 18.708], [4.248, 5.622, 22.076], [3.829, 9.19, 18.024], [0.376, 0.399, 15.288], [9.556, 4.887, 16.616], [7.216, 4.08, 14.574], [4.364, 1.72, 22.115], [8.272, 0.271, 22.118], [9.594, 4.419, 9.818], [4.923, 0.546, 14.374], [6.462, 7.121, 16.418], [6.202, 0.523, 18.354], [7.029, 7.313, 21.29], [1.466, 3.578, 20.507], [5.326, 7.335, 22.509], [0.046, 3.502, 22.095], [7.743, 3.921, 18.873], [0.8, 2.411, 17.294], [9.089, 4.811, 14.757], [0.242, 10.174, 18.59], [9.81, 1.376, 18.109], [8.406, 1.359, 19.684], [10.28, 8.324, 16.129], [9.622, 9.093, 21.911], [8.396, 10.085, 17.179], [4.17, 5.307, 18.263], [4.899, 6.425, 14.882], [9.532, 8.659, 18.053], [8.088, 8.071, 22.682], [8.375, 6.195, 20.145], [9.238, 5.122, 21.67], [5.755, 1.969, 20.682], [2.724, 2.489, 17.496], [2.778, 2.129, 21.034], [4.958, 5.409, 20.261], [10.376, 3.296, 14.369], [2.394, 5.035, 21.513], [3.043, 0.011, 22.275], [8.547, 9.026, 20.201], [6.45, 3.891, 20.528], [0.134, 7.042, 18.674], [3.276, 9.304, 19.977], [2.57, 3.944, 18.873], [10.321, 6.782, 22.156], [4.237, 8.949, 21.745], [5.26, 4.448, 15.197], [1.339, 1.982, 14.284], [4.695, 3.67, 22.59], [5.556, 0.03, 22.236], [8.083, 3.309, 21.574], [8.395, 2.028, 16.774], [5.968, 9.219, 16.38], [9.065, 5.479, 18.4], [3.627, 4.409, 16.533], [9.449, 1.814, 21.452], [2.374, 2.9, 12.872], [0.27, 0.365, 22.063], [2.553, 6.491, 19.083], [6.633, 2.446, 17.714], [6.892, 0.129, 20.61], [1.56, 9.267, 15.499], [2.946, 0.772, 18.479], [2.941, 7.363, 21.971], [1.751, 0.233, 20.542], [7.812, 0.889, 13.609], [1.358, 6.84, 20.764], [5.863, 8.784, 20.342], [0.396, 1.883, 19.933], [10.453, 4.906, 19.968], [0.9, 8.809, 20.878], [2.089, 8.373, 17.35], [8.824, 0.446, 15.333], [4.558, 10.483, 11.813], [2.943, 2.092, 15.472], [4.752, 7.336, 17.805], [1.584, 7.178, 18.137], [6.094, 5.199, 16.91], [3.838, 7.386, 14.325], [7.055, 2.684, 13.128], [4.431, 1.722, 15.192], [3.71, 5.071, 11.838], [8.645, 9.126, 14.289], [9.174, 7.764, 14.928], [10.146, 6.552, 14.078], [2.398, 0.015, 13.675], [6.863, 10.089, 17.316], [4.856, 9.696, 15.333]]}, "structure_after_r2SCAN": {"cell_angstrom": [10.5, 10.5, 28.0], "elements": "O O O Si O O Si Si O O O O O O Si O O Si Si O O O Si O O Si Si Si Si O O O Si Si O O O O O O O O O Si O Si O O O O O O Si Si Si O Si O Si O Si O O Si O Si Si O O O O O O O Hf Hf O O O Hf O O O Hf O Hf Hf O O O O Hf O Hf O O Hf O Hf O Hf O O Hf O Hf O O O O O O Hf O O O O Hf Hf Hf O O O O O Hf O Hf O O O Hf Hf Hf O O Hf O Hf O O O O O Mg O O O Be O Be Mg Be O O Be O O Be Be", "tags": "0101010001001100011110011111000000101000011100110011001110000000111100112121111221111222211111112111122221221222211122112221111212112112212211211111111111111111", "positions_angstrom": [[1.491, 1.993, 8.94], [3.685, 2.667, 10.602], [9.067, 2.102, 5.434], [5.802, 9.575, 11.045], [9.126, 8.83, 7.592], [2.216, 7.335, 14.288], [10.117, 4.784, 8.316], [3.852, 3.66, 6.603], [1.049, 8.034, 7.658], [5.017, 8.399, 10.304], [8.272, 7.332, 5.591], [5.706, 0.946, 8.161], [7.544, 2.263, 9.691], [0.177, 10.301, 8.686], [5.2, 6.271, 7.218], [8.322, 10.027, 5.396], [3.523, 3.583, 8.163], [0.542, 0.947, 9.749], [3.71, 3.411, 12.078], [8.288, 3.485, 11.894], [9.167, 9.839, 11.718], [2.605, 4.09, 5.691], [10.39, 8.672, 8.594], [1.094, 10.474, 10.976], [1.36, 5.941, 12.08], [8.809, 3.06, 10.456], [8.049, 9.822, 12.898], [0.993, 6.965, 13.233], [1.323, 4.971, 6.065], [8.034, 4.657, 5.788], [4.728, 7.453, 6.212], [4.507, 6.543, 8.665], [7.152, 0.854, 8.912], [3.943, 8.838, 6.508], [2.71, 7.164, 10.258], [4.949, 4.838, 6.513], [1.94, 4.485, 10.015], [9.481, 3.463, 7.612], [6.614, 1.457, 5.715], [8.233, 0.871, 7.693], [0.058, 4.29, 5.326], [6.882, 10.222, 10.016], [3.489, 9.802, 15.938], [3.878, 7.841, 9.325], [1.112, 4.947, 7.693], [1.286, 8.006, 6.046], [9.932, 1.864, 10.448], [4.944, 3.188, 13.147], [4.82, 10.1, 6.081], [6.773, 6.34, 7.479], [7.945, 6.648, 14.968], [10.374, 8.162, 10.12], [9.26, 3.594, 5.994], [5.319, 1.043, 6.571], [2.636, 3.118, 9.417], [5.44, 2.388, 15.922], [3.93, 10.2, 13.134], [9.29, 6.03, 7.676], [9.034, 8.709, 5.967], [0.013, 8.662, 5.318], [8.076, 6.075, 6.595], [2.578, 8.879, 5.657], [1.52, 6.485, 5.568], [8.101, 0.973, 6.07], [6.724, 9.104, 12.281], [2.478, 5.689, 10.95], [0.102, 9.234, 11.367], [0.706, 8.452, 12.639], [3.565, 8.89, 8.086], [4.25, 2.17, 6.175], [4.343, 8.723, 13.741], [8.03, 7.126, 17.6], [6.998, 5.291, 21.763], [5.24, 3.402, 18.51], [4.286, 5.528, 21.863], [3.867, 9.152, 17.827], [0.374, 0.33, 15.163], [9.536, 4.793, 16.393], [7.192, 3.979, 14.472], [4.402, 1.625, 21.902], [8.31, 0.176, 21.905], [9.604, 4.416, 9.819], [4.922, 0.487, 14.195], [6.485, 7.065, 16.232], [6.219, 0.41, 18.146], [7.067, 7.218, 21.076], [1.504, 3.484, 20.294], [5.364, 7.241, 22.296], [0.084, 3.408, 21.882], [7.779, 3.824, 18.657], [0.853, 2.329, 17.102], [9.064, 4.714, 14.532], [0.272, 10.09, 18.394], [9.853, 1.286, 17.9], [8.445, 1.26, 19.479], [10.307, 8.222, 15.946], [9.66, 8.999, 21.698], [8.419, 9.982, 16.996], [4.205, 5.252, 18.072], [4.918, 6.38, 14.7], [9.547, 8.57, 17.882], [8.126, 7.976, 22.469], [8.413, 6.101, 19.932], [9.276, 5.028, 21.456], [5.793, 1.875, 20.469], [2.778, 2.428, 17.301], [2.816, 2.035, 20.821], [4.996, 5.315, 20.048], [10.341, 3.19, 14.204], [2.432, 4.941, 21.3], [3.081, -0.083, 22.062], [8.585, 8.932, 19.988], [6.488, 3.797, 20.314], [0.165, 6.947, 18.455], [3.306, 9.224, 19.772], [2.618, 3.867, 18.685], [10.359, 6.688, 21.942], [4.275, 8.855, 21.532], [5.246, 4.406, 15.04], [1.33, 1.915, 14.14], [4.733, 3.576, 22.377], [5.594, -0.064, 22.022], [8.121, 3.215, 21.361], [8.406, 1.922, 16.579], [5.994, 9.156, 16.141], [9.108, 5.384, 18.187], [3.626, 4.349, 16.35], [9.487, 1.72, 21.239], [2.34, 2.929, 12.764], [0.308, 0.27, 21.85], [2.576, 6.411, 18.863], [6.649, 2.348, 17.515], [6.93, 0.035, 20.397], [1.56, 9.194, 15.351], [2.991, 0.704, 18.278], [2.979, 7.268, 21.758], [1.789, 0.139, 20.329], [7.796, 0.819, 13.476], [1.396, 6.746, 20.551], [5.901, 8.689, 20.129], [0.427, 1.8, 19.718], [10.491, 4.809, 19.752], [0.938, 8.715, 20.665], [2.099, 8.342, 17.193], [8.831, 0.394, 15.179], [4.568, 10.479, 11.662], [2.956, 2.03, 15.282], [4.766, 7.289, 17.609], [1.611, 7.112, 17.926], [6.074, 5.158, 16.747], [3.846, 7.33, 14.16], [7.03, 2.601, 13.039], [4.439, 1.682, 14.99], [3.749, 5.046, 11.755], [8.656, 9.052, 14.168], [9.18, 7.666, 14.771], [10.146, 6.469, 13.941], [2.382, -0.005, 13.492], [6.886, 9.998, 17.099], [4.858, 9.636, 15.136]]}, "run_times": ["melt and quench of 2 cells with the learned potential PET-MAD, 64 runs (160 atoms): 1,995 to 9,053 s each on 4 vCPUs (AMD EPYC, Intel Xeon).", "r²SCAN relaxation, 128 runs (160 atoms): 138 to 1,126 s each on 16 vCPUs (AMD EPYC, Intel Xeon).", "HSE06 single point, 4 runs (160 atoms): 583 to 738 s each on 16 vCPUs (Intel Xeon)."]}